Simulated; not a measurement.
{"material": "amorphous Ti₀.₉Si₀.₁O₂ on monolayer WSe₂", "family": "amorphous insulators on monolayer channels", "design": {"channel": "WSe2", "host": "Ti", "guest": "Si", "share": 0.1, "nitrogen": 0}, "what": "one periodic stack of amorphous Ti₀.₉Si₀.₁O₂ and monolayer WSe₂, with two interfaces", "formula": "Ti37W12H8O86Se24Si4", "method": "A stack is periodic, with one perfect trigonal prismatic sheet of 12 formula units between the two faces of a film of the insulator. The film was melted and quenched alone by the learned potential PET-MAD, with every mass set to 25 u, and four hydrogens on each face, which extra anions balance (two H₂O in an oxide). Restraints kept it within 21 Å, the anions apart, and each hydrogen on an anion near its face. That potential, with D3's dispersion, laid the sheet on the film and set the stack's height. Then r²SCAN+rVV10 relaxed its atoms for up to about eight steps at Γ, and r²SCAN at one other k-point lined up the sheet and the film's middle by the potentials at their atoms. The insulator's edges are medians over 6 cells of the glass alone, which PET-MAD quenched and r²SCAN relaxed. They are from PBE0 with 1/ε∞ of exact exchange, in one snapshot of PET-MAD's zero-point and 300 K vibrations. The sheet is cut from the 2H crystal, as r²SCAN+rVV10 relaxes that. Its edges are the free sheet's in HSE06, each moved as spin–orbit coupling moves r²SCAN's. The code is our DFT code, but for the crystal, the spin–orbit shifts and the glass's ε∞, which are VASP's.", "check_against_measurements": {"summary": "This method failed its check, against 20 barriers for holes by photoemission on MoS₂ and WS₂ of one or more layers. A change of insulator was 1.31 eV off (root mean square), where 0.5 was allowed and predicting no change gives 1.28. The values were 1.0 eV off, and the worst, one each of TiO₂ and ZnO, 2.5 eV. Three changes of channel on silica were 0.95 eV off, against 0.57. Six conduction edges by internal photoemission were from 0.4 eV too low to 1.4 eV too high. These figures are from before hydrogen was tethered to the anions in the melt. The channel's gap, which the barrier for electrons subtracts, is unchecked, as are the density, the permittivity and the bonds.", "properties": {}}, "caveats": ["The barriers rest on the dipoles of the film's faces, which the potential and the assumed amount of hydrogen set, and the standard errors leave that out. The potential feels no long-range field, and nothing keeps a film unpolarised. So a stack's barriers are for the film's middle, between faces whose own can differ by 2 eV. An insulator that is grown on a sheet may meet it quite differently, and its screening of the sheet's gap isn't included.", "A stack has a gap if r²SCAN gives it over 0.3 eV at its one k-point. The others are averaged in, and the mean is unsound if they are the majority.", "By our own rule, a cell is partly crystallised if its cations' strongest Bragg peak is over half a perfect crystal's. Glassy ones have 0.15 to 0.4 of it, and some lie between.", "The hybrid's gaps of these glasses can miss those of real films by about 2 eV either way. Silica's is 9.9 eV against a measured 8.9 (Afanas'ev and Stesmans, 2000).", "The quick quench leaves defects in some films, such as molecules of water, or silicon with under four anions."], "this_stack": {"electron_barrier_ev": -0.196, "hole_barrier_ev": 3.434, "r2scan_gap_at_one_k_point_ev": 1.132}, "mean_of_all_stacks": {"electron_barrier_ev": -0.277, "hole_barrier_ev": 3.514, "percent_with_a_gap": 93.75}, "partly_crystallised": false, "strongest_bragg_peak_of_the_cations": 0.238, "closest_pair_across_without_hydrogen": {"atoms": "Se–O", "angstrom": 3.04}, "hydrogens_on_no_anion": 0, "oxygens_with_two_or_more_hydrogens": 1, "silicons_with_under_four_anions": 0, "quench_ps": 13.8, "structure_from_learned_potential": {"lattice_angstrom": [[11.424, 0.0, 0.0], [-5.712, 9.894, 0.0], [0.0, 0.0, 26.052]], "sites_fractional": [["W", 0.1752, 0.6563, 0.0632], ["Se", 0.8424, 0.3227, 0.9988], ["Se", 0.8445, 0.3232, 0.1258], ["W", 0.3419, 0.9884, 0.0629], ["Se", 0.0094, 0.6558, 0.9989], ["Se", 0.0084, 0.656, 0.127], ["W", 0.1762, 0.1556, 0.0621], ["Se", 0.8426, 0.8227, 0.9987], ["Se", 0.8424, 0.8226, 0.1268], ["W", 0.3433, 0.4898, 0.0621], ["Se", 0.0091, 0.1549, 0.9984], ["Se", 0.0097, 0.1558, 0.1255], ["W", 0.5095, 0.8228, 0.0631], ["Se", 0.1765, 0.4906, 0.9986], ["Se", 0.176, 0.4889, 0.1258], ["W", 0.5092, 0.3234, 0.0625], ["Se", 0.1759, 0.9882, 0.9987], ["Se", 0.1752, 0.9884, 0.126], ["W", 0.6761, 0.6568, 0.0627], ["Se", 0.343, 0.3229, 0.9984], ["Se", 0.3424, 0.3229, 0.1257], ["W", 0.8423, 0.9885, 0.0627], ["Se", 0.5099, 0.6573, 0.9988], ["Se", 0.5088, 0.6556, 0.1266], ["W", 0.6766, 0.156, 0.063], ["Se", 0.3416, 0.8212, 0.9998], ["Se", 0.3428, 0.823, 0.1269], ["W", 0.8431, 0.4901, 0.0628], ["Se", 0.5093, 0.1556, 0.9995], ["Se", 0.509, 0.1566, 0.1264], ["W", 0.0084, 0.8218, 0.0627], ["Se", 0.6763, 0.49, 0.9989], ["Se", 0.6754, 0.4896, 0.1261], ["W", 0.0097, 0.3225, 0.0618], ["Se", 0.6761, 0.9891, 0.9994], ["Se", 0.6765, 0.9898, 0.127], ["O", 0.8124, 0.7212, 0.6787], ["Ti", 0.8222, 0.273, 0.3298], ["Ti", 0.5609, 0.9043, 0.4693], ["O", 0.8924, 0.8033, 0.4886], ["O", 0.2497, 0.1514, 0.2246], ["Ti", 0.1687, 0.4217, 0.292], ["O", 0.0753, 0.0081, 0.6898], ["O", 0.6611, 0.3805, 0.4228], ["O", 0.1821, 0.7859, 0.24], ["O", 0.499, 0.3759, 0.2559], ["Ti", 0.7866, 0.0201, 0.2925], ["O", 0.5895, 0.3516, 0.7615], ["O", 0.1249, 0.2029, 0.3203], ["O", 0.3966, 0.8172, 0.512], ["O", 0.7027, 0.1099, 0.6831], ["O", 0.954, 0.8671, 0.6005], ["O", 0.8358, 0.295, 0.4036], ["O", 0.3728, 0.7433, 0.8177], ["Ti", 0.5497, 0.3504, 0.6471], ["O", 0.6788, 0.0938, 0.4724], ["O", 0.2155, 0.9364, 0.6361], ["O", 0.4314, 0.1596, 0.6517], ["Ti", 0.0712, 0.7107, 0.3881], ["O", 0.6704, 0.8435, 0.4362], ["Ti", 0.0954, 0.1078, 0.2607], ["O", 0.0565, 0.9285, 0.2717], ["Ti", 0.0001, 0.4256, 0.4308], ["O", 0.7314, 0.698, 0.5636], ["O", 0.1294, 0.0505, 0.5073], ["Ti", 0.3202, 0.091, 0.3927], ["O", 0.6428, 0.9046, 0.3399], ["Ti", 0.7086, 0.0262, 0.6224], ["Ti", 0.4683, 0.7663, 0.5757], ["O", 0.9867, 0.5038, 0.6831], ["O", 0.0833, 0.5785, 0.7791], ["O", 0.0631, 0.7511, 0.718], ["Si", 0.9955, 0.5907, 0.7329], ["O", 0.2943, 0.2736, 0.6926], ["O", 0.6863, 0.6718, 0.7775], ["O", 0.173, 0.5593, 0.5405], ["O", 0.1409, 0.3143, 0.2345], ["Ti", 0.9307, 0.715, 0.5519], ["O", 0.2605, 0.4913, 0.7423], ["O", 0.4238, 0.5923, 0.5717], ["O", 0.923, 0.5472, 0.411], ["O", 0.7302, 0.6696, 0.4107], ["Ti", 0.6996, 0.7326, 0.4878], ["O", 0.6059, 0.8621, 0.7426], ["O", 0.0592, 0.231, 0.5416], ["Si", 0.1776, 0.1898, 0.5369], ["O", 0.8483, 0.9878, 0.6569], ["O", 0.7839, 0.8247, 0.3022], ["Ti", 0.0383, 0.8242, 0.6606], ["O", 0.9503, 0.3503, 0.4936], ["Ti", 0.7794, 0.801, 0.6223], ["O", 0.0001, 0.385, 0.3159], ["O", 0.8867, 0.9747, 0.7578], ["Ti", 0.5804, 0.0044, 0.7307], ["O", 0.5215, 0.3926, 0.5843], ["O", 0.3064, 0.3254, 0.5145], ["O", 0.5674, 0.048, 0.7975], ["O", 0.4059, 0.8299, 0.2925], ["O", 0.7396, 0.1446, 0.2749], ["Ti", 0.904, 0.7707, 0.2854], ["O", 0.9315, 0.3601, 0.5967], ["Ti", 0.7545, 0.5253, 0.3835], ["O", 0.9178, 0.0514, 0.2441], ["O", 0.9393, 0.0931, 0.4576], ["Ti", 0.0898, 0.396, 0.572], ["Ti", 0.0404, 0.1682, 0.3866], ["O", 0.3312, 0.4653, 0.3215], ["O", 0.1993, 0.4685, 0.852], ["O", 0.71, 0.3377, 0.2221], ["Ti", 0.4592, 0.4697, 0.5402], ["Ti", 0.4898, 0.9394, 0.3486], ["Ti", 0.7483, 0.8213, 0.3752], ["O", 0.5638, 0.5599, 0.4863], ["O", 0.2141, 0.1688, 0.5951], ["O", 0.6233, 0.8317, 0.6214], ["Si", 0.2472, 0.7288, 0.2818], ["O", 0.4804, 0.9483, 0.8998], ["Ti", 0.6318, 0.2045, 0.425], ["Ti", 0.7233, 0.8452, 0.7833], ["O", 0.1299, 0.8768, 0.421], ["Ti", 0.5187, 0.8993, 0.839], ["O", 0.3329, 0.7697, 0.6142], ["O", 0.6166, 0.1318, 0.3622], ["Ti", 0.2358, 0.5771, 0.7964], ["O", 0.6682, 0.8779, 0.8445], ["O", 0.5424, 0.9988, 0.5978], ["O", 0.0294, 0.2102, 0.7091], ["O", 0.3955, 0.2494, 0.3568], ["O", 0.8802, 0.1281, 0.3463], ["O", 0.2188, 0.5824, 0.261], ["Ti", 0.8921, 0.4853, 0.6207], ["O", 0.6115, 0.8204, 0.5221], ["Ti", 0.2513, 0.1207, 0.6539], ["O", 0.8019, 0.0833, 0.5633], ["O", 0.0924, 0.3405, 0.407], ["Ti", 0.0335, 0.9533, 0.451], ["O", 0.1627, 0.1154, 0.4103], ["Ti", 0.1944, 0.3574, 0.694], ["O", 0.9212, 0.9372, 0.3903], ["O", 0.1674, 0.7002, 0.3369], ["O", 0.416, 0.9314, 0.7023], ["Ti", 0.8738, 0.1624, 0.5017], ["O", 0.767, 0.4057, 0.3224], ["O", 0.1487, 0.6251, 0.439], ["Si", 0.9579, 0.0475, 0.7039], ["Ti", 0.2073, 0.7033, 0.5028], ["O", 0.8422, 0.5443, 0.7515], ["Ti", 0.712, 0.5783, 0.7277], ["O", 0.5619, 0.4862, 0.688], ["O", 0.8111, 0.6216, 0.2434], ["O", 0.451, 0.1264, 0.4407], ["O", 0.0008, 0.6818, 0.6186], ["O", 0.0994, 0.765, 0.5226], ["O", 0.1854, 0.4093, 0.6291], ["O", 0.4563, 0.8666, 0.4122], ["O", 0.849, 0.5375, 0.5539], ["Ti", 0.4474, 0.3991, 0.3193], ["Ti", 0.6898, 0.4503, 0.2655], ["O", 0.6288, 0.5173, 0.3312], ["O", 0.3476, 0.9864, 0.3502], ["Ti", 0.383, 0.9382, 0.6357], ["O", 0.7231, 0.3957, 0.6479], ["O", 0.9276, 0.7013, 0.3448], ["H", 0.3392, 0.2294, 0.2304], ["H", 0.1537, 0.3524, 0.2004], ["H", 0.1792, 0.8668, 0.2493], ["H", 0.708, 0.2545, 0.2322], ["H", 0.5112, 0.0381, 0.9124], ["H", 0.6323, 0.315, 0.7829], ["H", 0.1338, 0.3738, 0.8514], ["H", 0.4944, 0.3039, 0.7693]]}, "structure_after_r2scan": {"lattice_angstrom": [[11.424, 0.0, 0.0], [-5.712, 9.894, 0.0], [0.0, 0.0, 26.052]], "sites_fractional": [["W", 0.1852, 0.6377, 0.0628], ["Se", 0.8528, 0.3037, 0.9981], ["Se", 0.8545, 0.3041, 0.1264], ["W", 0.3524, 0.9694, 0.0625], ["Se", 0.0194, 0.637, 0.9982], ["Se", 0.0182, 0.6369, 0.127], ["W", 0.1873, 0.1372, 0.0616], ["Se", 0.8536, 0.8047, 0.9978], ["Se", 0.8528, 0.804, 0.1263], ["W", 0.3542, 0.4714, 0.0613], ["Se", 0.0197, 0.1367, 0.9977], ["Se", 0.0209, 0.1366, 0.1256], ["W", 0.5191, 0.8039, 0.0624], ["Se", 0.1858, 0.4715, 0.9981], ["Se", 0.1872, 0.4705, 0.1253], ["W", 0.52, 0.3052, 0.0618], ["Se", 0.1866, 0.9695, 0.9979], ["Se", 0.1859, 0.9702, 0.1262], ["W", 0.6864, 0.6384, 0.0616], ["Se", 0.3534, 0.3043, 0.9973], ["Se", 0.3538, 0.3054, 0.1252], ["W", 0.853, 0.9705, 0.0622], ["Se", 0.5201, 0.6389, 0.9974], ["Se", 0.5197, 0.637, 0.1262], ["W", 0.6872, 0.1374, 0.0626], ["Se", 0.3509, 0.8019, 0.9988], ["Se", 0.3529, 0.8038, 0.1271], ["W", 0.853, 0.4705, 0.0623], ["Se", 0.5199, 0.1373, 0.999], ["Se", 0.5195, 0.138, 0.1263], ["W", 0.0193, 0.8035, 0.0622], ["Se", 0.6872, 0.4715, 0.9978], ["Se", 0.6858, 0.4722, 0.1256], ["W", 0.0195, 0.3031, 0.0618], ["Se", 0.6863, 0.9705, 0.9984], ["Se", 0.6865, 0.9704, 0.1267], ["O", 0.8119, 0.7262, 0.676], ["Ti", 0.8189, 0.2764, 0.3298], ["Ti", 0.5572, 0.9061, 0.4693], ["O", 0.8907, 0.8057, 0.4886], ["O", 0.2482, 0.1498, 0.2264], ["Ti", 0.1654, 0.4269, 0.2901], ["O", 0.0726, 0.0176, 0.688], ["O", 0.6572, 0.3829, 0.4232], ["O", 0.1761, 0.7875, 0.2411], ["O", 0.4953, 0.3755, 0.2562], ["Ti", 0.7815, 0.022, 0.2925], ["O", 0.5836, 0.377, 0.7597], ["O", 0.1206, 0.1935, 0.3211], ["O", 0.3927, 0.8147, 0.5131], ["O", 0.7016, 0.1162, 0.6824], ["O", 0.9538, 0.8732, 0.599], ["O", 0.8319, 0.2963, 0.404], ["O", 0.3755, 0.7562, 0.812], ["Ti", 0.5567, 0.3669, 0.6421], ["O", 0.6751, 0.0953, 0.4725], ["O", 0.2201, 0.952, 0.6364], ["O", 0.4357, 0.1843, 0.6554], ["Ti", 0.0681, 0.7123, 0.3875], ["O", 0.6715, 0.8501, 0.437], ["Ti", 0.0912, 0.1084, 0.2591], ["O", 0.0491, 0.9277, 0.2685], ["Ti", 0.9974, 0.4253, 0.4303], ["O", 0.7292, 0.7043, 0.5626], ["O", 0.1263, 0.0521, 0.5101], ["Ti", 0.3186, 0.0945, 0.3931], ["O", 0.6385, 0.907, 0.341], ["Ti", 0.7026, 0.0301, 0.622], ["Ti", 0.4641, 0.7608, 0.5752], ["O", 0.9927, 0.5193, 0.6857], ["O", 0.0812, 0.5964, 0.7827], ["O", 0.0627, 0.7656, 0.7181], ["Si", 0.9952, 0.6062, 0.7351], ["O", 0.2797, 0.2798, 0.6969], ["O", 0.6743, 0.6692, 0.771], ["O", 0.1676, 0.5624, 0.5421], ["O", 0.1356, 0.3116, 0.2352], ["Ti", 0.9324, 0.7225, 0.552], ["O", 0.2479, 0.4964, 0.7448], ["O", 0.4195, 0.5868, 0.5711], ["O", 0.9199, 0.5494, 0.411], ["O", 0.7308, 0.6754, 0.4098], ["Ti", 0.6978, 0.736, 0.4878], ["O", 0.6044, 0.8659, 0.7357], ["O", 0.0562, 0.2344, 0.5438], ["Si", 0.1753, 0.1944, 0.5378], ["O", 0.8443, 0.9913, 0.6553], ["O", 0.7817, 0.8273, 0.304], ["Ti", 0.0424, 0.8374, 0.6597], ["O", 0.9475, 0.3515, 0.4938], ["Ti", 0.7782, 0.8078, 0.6212], ["O", 0.9979, 0.3878, 0.3167], ["O", 0.8822, 0.9739, 0.7559], ["Ti", 0.5776, 0.0088, 0.7296], ["O", 0.5311, 0.3962, 0.5765], ["O", 0.3008, 0.3264, 0.5114], ["O", 0.5711, 0.0521, 0.7963], ["O", 0.4034, 0.8331, 0.2922], ["O", 0.7358, 0.1482, 0.2761], ["Ti", 0.8999, 0.7716, 0.2846], ["O", 0.9271, 0.3674, 0.5989], ["Ti", 0.7514, 0.5256, 0.3832], ["O", 0.9108, 0.0528, 0.2452], ["O", 0.9377, 0.0925, 0.4598], ["Ti", 0.0843, 0.3984, 0.5737], ["Ti", 0.0365, 0.1655, 0.3853], ["O", 0.3227, 0.4621, 0.3213], ["O", 0.2015, 0.4897, 0.8559], ["O", 0.7119, 0.3393, 0.2247], ["Ti", 0.4557, 0.4686, 0.5365], ["Ti", 0.4855, 0.9404, 0.3489], ["Ti", 0.7479, 0.8266, 0.3757], ["O", 0.5607, 0.564, 0.4837], ["O", 0.2227, 0.1862, 0.596], ["O", 0.6188, 0.8345, 0.6203], ["Si", 0.2443, 0.732, 0.2816], ["O", 0.4832, 0.9491, 0.8998], ["Ti", 0.628, 0.2063, 0.4256], ["Ti", 0.7152, 0.8438, 0.7785], ["O", 0.126, 0.8764, 0.4219], ["Ti", 0.52, 0.9056, 0.8386], ["O", 0.3314, 0.7666, 0.6158], ["O", 0.6121, 0.1338, 0.3629], ["Ti", 0.2307, 0.5885, 0.7988], ["O", 0.6646, 0.8763, 0.8399], ["O", 0.5363, 0.004, 0.5977], ["O", 0.0157, 0.2138, 0.7091], ["O", 0.3968, 0.2517, 0.3572], ["O", 0.8752, 0.1292, 0.3473], ["O", 0.2171, 0.5867, 0.2596], ["Ti", 0.8985, 0.4998, 0.6236], ["O", 0.6078, 0.8225, 0.5221], ["Ti", 0.2553, 0.1375, 0.6561], ["O", 0.7974, 0.0884, 0.5634], ["O", 0.0861, 0.3372, 0.4073], ["Ti", 0.034, 0.9574, 0.452], ["O", 0.163, 0.1183, 0.4125], ["Ti", 0.181, 0.3635, 0.6968], ["O", 0.9236, 0.9434, 0.3909], ["O", 0.1672, 0.6992, 0.3375], ["O", 0.4118, 0.9366, 0.7017], ["Ti", 0.869, 0.1641, 0.501], ["O", 0.7638, 0.41, 0.3243], ["O", 0.1454, 0.6229, 0.4391], ["Si", 0.9525, 0.0523, 0.703], ["Ti", 0.2043, 0.7033, 0.502], ["O", 0.841, 0.5583, 0.7522], ["Ti", 0.7063, 0.5784, 0.7224], ["O", 0.5522, 0.495, 0.6805], ["O", 0.8038, 0.6221, 0.2439], ["O", 0.4474, 0.1264, 0.4418], ["O", 0.0111, 0.6949, 0.6182], ["O", 0.0981, 0.7679, 0.5215], ["O", 0.1801, 0.4154, 0.6307], ["O", 0.4511, 0.8658, 0.4128], ["O", 0.8467, 0.5451, 0.5573], ["Ti", 0.443, 0.3998, 0.3188], ["Ti", 0.6854, 0.4507, 0.2654], ["O", 0.6229, 0.5177, 0.3316], ["O", 0.3428, 0.9861, 0.3514], ["Ti", 0.3772, 0.934, 0.6348], ["O", 0.733, 0.4272, 0.6548], ["O", 0.9291, 0.7061, 0.3443], ["H", 0.3359, 0.2321, 0.2278], ["H", 0.1475, 0.3457, 0.2003], ["H", 0.1766, 0.8712, 0.2482], ["H", 0.7066, 0.2532, 0.2322], ["H", 0.5057, 0.0316, 0.918], ["H", 0.6241, 0.3568, 0.7884], ["H", 0.122, 0.4274, 0.8746], ["H", 0.4894, 0.344, 0.767]]}, "definitions": "The barrier for holes is the channel's valence edge less the insulator's, and that for electrons is the insulator's conduction edge less the channel's. By our own rule, the glass's valence edge passes over one filled level for every 20 anions, which in oxides usually puts it 0.2 to 0.7 eV under the highest, and with nitrogen can put it further. Its conduction edge passes over up to as many empty levels that are spread over fewer than ten atoms.", "run_times": ["r²SCAN and HSE06 on the channel in our DFT code, 2 runs (3 to 12 atoms): 24 to 45 s each on 16 vCPUs (AMD EPYC, Intel Xeon).", "melt, quench and vibrations of the glass with PET-MAD, 6 runs (108 atoms): 3,238 to 3,544 s each on 4 vCPUs (AMD EPYC).", "r²SCAN relaxation of the glass in our DFT code, 6 runs (108 atoms): 211 to 749 s each on 16 vCPUs (AMD EPYC, Intel Xeon).", "levels of the glass in our DFT code, once with HSE06 and twice with dielectric-dependent PBE0, 6 runs (108 atoms): 334 to 877 s each on 16 vCPUs (AMD EPYC, Intel Xeon).", "melt and quench of the film with PET-MAD, 16 runs (135 atoms): 866 to 2,298 s each on 4 vCPUs (AMD EPYC, Intel Xeon).", "relaxation of the sheet on the film with PET-MAD and D3, 16 runs (171 atoms): 312 to 675 s each on 4 vCPUs (AMD EPYC, Intel Xeon).", "r²SCAN+rVV10 relaxation of the stack in our DFT code, 16 runs (171 atoms): 94 to 310 s each on 16 vCPUs (AMD EPYC, Intel Xeon)."]}